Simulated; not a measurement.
{"formula": "Ni5Te2O12", "space_group": "C2", "property": "magnetic ordering temperature, exchange couplings and magnons", "method": {"name": "r²SCAN+U (U = 2.4 eV on Ni) fit to collinear orders' energies, with a classical Monte Carlo", "program": "The DFT code and UppASD 6.0.2", "known_error": "On oxides and fluorides with a U it was mostly too low, and came within a quarter of the measured ordering temperature for 7 of 9 in our first test but only 1 of 11 in a second, where it gave 0.1 to 2 times the measured one, and it was far too high for a ferromagnetic iodide."}, "notes": ["Those differ slightly, which adds to the error of any difference between the runs, and can by itself fail a check.", "The couplings are from the energies of collinear orders, with the relaxed crystal held. 26 runs were made, in cells of up to 38 atoms. The k-meshes have 48 to 108 points.", "The Curie–Weiss temperature is much rougher than an ordering temperature, and can have the wrong sign where couplings compete.", "A coupling's neighbours are the number of such pairs that an atom of its first site has, on average.", "With the same couplings, quantum spins S would have mean-field and Curie–Weiss temperatures (S + 1)/S times as large as these classical ones.", "With a U the couplings and magnons may still be too strong. Classical spins order too low, which can hide that in the temperature.", "An element's sites are numbered as they come in the structure.", "The values leave out spin–orbit coupling.", "The remaining notes are on the crystal's structure and ground state.", "In our tests on oxides of divalent Mn or Ni, the gap in r²SCAN with a U was mostly too narrow, by up to 1.8 eV.", "r²SCAN+U can choose the wrong magnetic order, or give one to a crystal that really has none."], "caution": "Some of these results are doubtful; see the notes after them.", "structure": {"cell": {"a": 5.032, "b": 8.91, "c": 9.823, "beta": 103.4}, "sites": [["Ni", "2a", 0, 0, 0], ["Ni", "2a", 0, 0.3408, 0], ["Ni", "2b", 0, 0.8658, 0.5], ["Ni", "4c", 0.2362, 0.669, 0.7435], ["Te", "2a", 0, 0.6707, 0], ["Te", "2b", 0, 0.1948, 0.5], ["O", "4c", 0.0889, 0.0331, 0.3903], ["O", "4c", 0.1115, 0.5202, 0.8839], ["O", "4c", 0.1139, 0.8219, 0.8863], ["O", "4c", 0.1232, 0.1702, 0.8893], ["O", "4c", 0.1248, 0.7236, 0.3916], ["O", "4c", 0.1476, 0.3345, 0.383]], "relaxed_in": "r²SCAN+U (U = 2.4 eV on Ni)", "starting_structure": "a calculated one from the Alexandria database"}, "values": {"neel_temperature_K": 22, "mean_field_temperature_K": 105, "curie_weiss_temperature_K": -55, "model_keeps_the_order": true, "magnon_bandwidth_meV": 33, "fastest_magnon_speed_km_per_s": 5.6, "mean_spins_with_what_they_induce_μB": {"Ni1": 2.0, "Ni2": 2.0, "Ni4": 2.0}, "chief_couplings": [{"pair": "Ni1–Ni2", "distance_Å": 2.89, "neighbours": 2, "spins": "opposed", "J_meV": 2.5}, {"pair": "Ni1–Ni4", "distance_Å": 2.97, "neighbours": 2, "spins": "parallel", "J_meV": 3.0}, {"pair": "Ni1–Ni4", "distance_Å": 4.22, "neighbours": 2, "spins": "opposed", "J_meV": -12.9}, {"pair": "Ni2–Ni4", "distance_Å": 2.98, "neighbours": 2, "spins": "parallel", "J_meV": 3.2}, {"pair": "Ni2–Ni4", "distance_Å": 4.21, "neighbours": 2, "spins": "opposed", "J_meV": -10.1}]}, "ground_state": {"method": "r²SCAN+U", "program": "dft", "energy_above_hull_meV_per_atom": 112, "magnetic_order": "antiferromagnetic"}, "notes_on_the_results": {"notes": ["They are fitted to E = −Σ J e·e over pairs of unit vectors, so a positive J favours parallel spins. There are 7 couplings, out to 4.8 Å, which take in those of longer bonds. Of the couplings, 2 are too small to tell from none, and taken as none. The fit misses the energies by 1.3 meV per spin, where those energies span 30 meV per spin. So large a misfit could hide weak couplings that matter, so the results are rough.", "All of one atom's couplings add up to: Ni1 +27.0, Ni2 +21.6, Ni4 +29.2 meV. In such a sum each counts as positive where it favours this order. In the model, parallel spins lie 21 meV per spin above this order, with the structure held.", "In the model this order is stable against every small turn, so no spiral, canting or other order lies lower.", "In one direction its order has next to no stiffness, since its layers or chains are hardly coupled or since couplings cancel, and a lone layer or chain of such spins never quite orders. So the Monte Carlo's figure is only an estimate: the temperature at which the order spreads across the finite sample that was simulated, or across one of its layers. Whether and where the real crystal orders would depend on its anisotropy and on quantum fluctuations, which are left out.", "The magnons are from linear spin-wave theory without anisotropy. The long waves' speed in the slowest direction couldn't be settled."]}, "run_times": {"this_property": ["r²SCAN+U single point, 25 runs (spin-polarised): from 22 s (19 atoms, 108 k-points) to 2.1 min (38 atoms, 54 k-points) on 16 vCPUs (AMD EPYC), summing to 26 min.", "r²SCAN+U single point (38 atoms, 54 k-points, spin-polarised): 4.0 min on 16 vCPUs (AMD EPYC).", "UppASD, classical Heisenberg Monte Carlo temperature scan with the model's ground state and spin waves (8 spins and 20 couplings per cell, supercells of some thousands of spins): 44 s on 16 vCPUs (AMD EPYC).", "Together these used 8.2 vCPU-hours."]}}